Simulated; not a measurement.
{"material": "NbSi₂ on 4H-SiC(0001)", "family": "contacts to silicon carbide", "design": {"semiconductor": "4H-SiC", "face": "(0001)", "contact": "NbSi2"}, "name": "NbSi₂ on 4H-SiC(0001)", "semiconductor": "4H-SiC", "semiconductor_face": "(0001)", "contact": "NbSi2", "contact_structure": "CrSi₂ type", "contact_space_group": "P6_222", "spin": "none, so any magnetic order is left out", "terminating_element": null, "segregated_element": null, "method": "Periodic cells of alternating semiconductor and contact, each with two interfaces and its own orientation of the contact, which takes the strain. The learned potential PET-MAD chose each cell's endings and arrangement. Our DFT code then relaxed all but the semiconductor's middle in r²SCAN (PAW, 480 eV). A barrier joins r²SCAN's Fermi level to the bulk's HSE06 band edges through the electrostatic potential in that middle, with spin–orbit coupling in the valence edge. It is the named face's, and the interface energy is the mean of that face's and the opposite one's. The interface energy is against the bulk semiconductor and the strained contact, whose strain energy is the learned potential's, at the chemical potentials given, which are in the middle of any range that is left free, and against the pure element for any added atoms. That with no reservoir has each cell at the potentials that favour it least, of those that the two crystals allow. A relaxation has settled once its forces are under 0.12 eV/Å and the next step promises under 0.03 eV, or once they are under 0.35 eV/Å and two steps have gained under 0.03 eV.", "check_against_measurements": {"summary": "This method failed its comparison with measurements on such contacts. Against 8 published barriers of cleanly laid or reacted contacts on bare 6H-SiC, it was 0.39 eV off (root mean square), and 0.18 eV too high on average. Seven more, on oxygen-covered 3C-SiC, were 0.71 eV too low. Over all 15, the difference between two contacts was 0.51 eV off, which is worse than the 0.41 eV of predicting none, and had the right sign in only 12 of 23 pairs that differ by 0.2 eV or more. Most compounds, and interface energies, are unchecked. The calculated gaps are 0.11 to 0.14 eV under the measured ones in Hara's thesis (Kyoto University). So these values are this method's, and aren't known to be a real contact's.", "properties": {}}, "notes": ["on this polar face the barrier is rough, as the potential's slope in the semiconductor's middle is followed in a straight line to the face", "every interface is clean and at 0 K; the search lets the outer 3 to 4 Å of each crystal mix, which for a reactive metal can take up most or all of the contact, as that may be only 11 Å thick", "the search is short and can miss the lowest arrangement, and the barriers have no image lowering or band bending", "the k-mesh is shifted to leave out the zone's centre, so states at a band's very edge aren't sampled; a negative barrier means that the Fermi level lies in the band, and its size is rough", "VASP supplied the band edges' small steps from the k-mesh to the true extrema, and the spin–orbit shift", "the search could add or remove outer atoms, so the element that meets the contact needn't be the one that usually ends this face"], "electron_barrier_eV": 1.68, "hole_barrier_eV": 1.46, "hse06_band_gap_eV": 3.14, "interface_energy_J_per_m2": 2.56, "interface_energy_with_no_reservoir_J_per_m2": 2.61, "values_are": "means over the cells", "cells_without_a_result": 0, "barrier_standard_error_eV": 0.19, "barrier_standard_error_is": "from the 0.27 eV by which such a contact's cells usually scatter", "chemical_potentials_against_the_elements_eV": {"Si": -0.36, "C": -0.36, "Nb": -0.89}, "cells": [{"contact_face": "(0001)", "contact_strains_percent": [-2.0, -2.0], "area_angstrom2": 57.4, "formula": "C64Nb18Si99", "electron_barrier_eV": 1.69, "hole_barrier_eV": 1.44, "interface_energy_J_per_m2": 2.55, "rough_electron_barrier_at_the_opposite_face_eV": 1.12, "k_mesh": [4, 4, 1], "largest_force_eV_per_angstrom": 0.07, "relaxation_settled": true, "thickest_mixed_layer_angstrom": 0.0, "contact_atoms": 54, "contact_atoms_over_3.6_angstrom_from_the_semiconductors": 34, "structure_from_the_learned_potential": {"lattice_angstrom": [[-1.538, -7.991, 0.0], [6.152, -5.327, 0.0], [-2.316, 0.408, 36.418]], "species": ["Si", "Si", "Si", "Si", "Si", "Nb", "Nb", "Si", "Nb", "Nb", "Si", "Si", "Si", "Si", "Si", "Si", "Nb", "Nb", "C", "C", "C", "C", "C", "C", "C", "Si", "Si", "Si", "Si", "Si", "Si", "Si", "C", "C", "C", "C", "C", "C", "C", "Si", "Si", "Si", "Si", "Si", "Si", "Si", "C", "C", "C", "C", "C", "C", "C", "Si", "Si", "Si", "Si", "Si", "Si", "Si", "C", "C", "C", "C", "C", "C", "C", "Si", "Si", "Si", "Si", "Si", "Si", "Si", "C", "C", "C", "C", "C", "C", "C", "Si", "Si", "Si", "Si", "Si", "Si", "Si", "C", "C", "C", "C", "C", "C", "C", "Si", "Si", "Si", "Si", "Si", "Si", "Si", "C", "C", "C", "C", "C", "C", "C", "Si", "Si", "Si", "Si", "Si", "Si", "Si", "C", "C", "C", "C", "C", "C", "C", "Si", "Si", "Si", "Si", "Si", "Si", "Si", "C", "C", "C", "C", "C", "C", "C", "Si", "Si", "Si", "Si", "Si", "Si", "Si", "C", "Si", "Si", "Si", "Si", "Nb", "Nb", "Nb", "Si", "Si", "Nb", "Si", "Si", "Si", "Si", "Si", "Nb", "Si", "Nb", "Nb", "Nb", "Nb", "Si", "Si", "Si", "Si", "Si", "Si", "Si", "Si", "Si", "Nb", "Nb", "Nb", "Si", "Si", "Si"], "cartesian_positions_angstrom": [[0.448, -1.778, -14.667], [2.629, -3.554, -14.663], [-0.439, -7.074, -14.603], [1.992, -6.254, -14.59], [3.566, -10.715, -14.538], [-0.006, -4.435, -14.594], [1.552, -8.889, -14.582], [4.117, -7.936, -14.513], [4.611, -5.336, -14.523], [1.533, -2.67, -12.554], [5.109, -8.668, -12.342], [3.313, -4.551, -12.344], [2.562, -10.026, -12.329], [0.626, -8.006, -12.347], [5.925, -6.121, -12.334], [0.905, -5.298, -12.336], [4.648, -11.512, -12.294], [3.048, -7.142, -12.219], [0.02, -5.342, -10.448], [6.109, -5.332, -10.439], [3.138, -5.342, -10.432], [1.52, -7.961, -10.436], [3.094, -10.631, -10.416], [4.566, -8.023, -10.408], [1.541, -2.667, -10.304], [0.008, -3.551, -9.794], [-0.007, -8.895, -9.788], [3.074, -3.542, -9.779], [1.547, -6.204, -9.771], [4.624, -6.234, -9.756], [3.054, -8.888, -9.754], [4.614, -11.545, -9.724], [1.545, -6.207, -7.885], [-0.002, -8.864, -7.884], [-0.017, -3.562, -7.885], [3.09, -3.563, -7.879], [4.618, -6.227, -7.871], [3.059, -8.88, -7.87], [4.617, -11.546, -7.861], [1.537, -4.434, -7.249], [0.006, -1.784, -7.247], [1.528, -9.772, -7.244], [3.074, -7.104, -7.239], [0.011, -7.105, -7.238], [4.607, -9.762, -7.237], [4.612, -4.45, -7.235], [1.538, -4.439, -5.355], [0.002, -1.778, -5.353], [4.616, -4.443, -5.348], [1.535, -9.769, -5.352], [0.003, -7.101, -5.349], [4.61, -9.767, -5.348], [3.076, -7.103, -5.35], [3.076, -3.553, -4.723], [-0.0, -8.88, -4.723], [4.614, -11.543, -4.722], [3.072, -8.88, -4.722], [1.539, -6.213, -4.722], [0.0, -3.553, -4.723], [4.616, -6.218, -4.722], [3.076, -3.552, -2.836], [0.0, -8.879, -2.836], [4.614, -11.543, -2.836], [3.076, -8.879, -2.836], [1.538, -6.215, -2.836], [0.0, -3.552, -2.836], [4.614, -6.215, -2.836], [3.076, -10.655, -2.205], [1.538, -7.991, -2.205], [0.0, -5.327, -2.205], [4.614, -7.991, -2.205], [3.076, -5.327, -2.205], [1.538, -2.664, -2.205], [0.0, 0.0, -2.205], [3.076, -10.655, -0.312], [1.538, -7.991, -0.312], [0.0, -5.327, -0.312], [4.614, -7.991, -0.312], [3.076, -5.327, -0.312], [1.538, -2.664, -0.312], [0.0, 0.0, -0.312], [3.076, -3.552, 0.312], [0.0, -8.879, 0.312], [4.614, -11.543, 0.312], [3.076, -8.879, 0.312], [1.538, -6.215, 0.312], [0.0, -3.552, 0.312], [4.614, -6.215, 0.312], [3.076, -3.552, 2.199], [0.0, -8.879, 2.199], [4.614, -11.543, 2.199], [3.076, -8.879, 2.199], [1.538, -6.215, 2.199], [0.0, -3.552, 2.199], [4.614, -6.215, 2.199], [1.538, -4.44, 2.83], [0.0, -1.776, 2.83], [4.614, -4.44, 2.83], [1.538, -9.767, 2.83], [0.0, -7.103, 2.83], [4.614, -9.767, 2.83], [3.076, -7.103, 2.83], [1.537, -4.437, 4.726], [0.004, -1.774, 4.724], [4.614, -4.44, 4.727], [1.542, -9.764, 4.724], [-0.003, -7.102, 4.725], [4.613, -9.765, 4.729], [3.078, -7.104, 4.725], [3.076, -3.548, 5.346], [0.005, -8.878, 5.348], [4.61, -11.542, 5.355], [3.077, -8.877, 5.358], [1.538, -6.216, 5.342], [-0.002, -3.548, 5.353], [4.617, -6.219, 5.35], [3.074, -3.545, 7.233], [1.539, -6.215, 7.227], [4.62, -6.22, 7.237], [0.012, -8.879, 7.236], [-0.006, -3.545, 7.243], [4.608, -11.542, 7.249], [3.075, -8.875, 7.255], [3.081, -5.325, 7.845], [0.006, -5.323, 7.856], [0.011, -0.013, 7.869], [1.535, -2.663, 7.874], [3.064, -10.649, 7.883], [1.539, -7.983, 7.88], [4.608, -7.988, 7.902], [3.084, -5.321, 9.714], [0.004, -5.333, 9.739], [-1.51, -8.008, 9.753], [1.525, -2.669, 9.769], [3.057, -10.655, 9.799], [4.598, -7.983, 9.816], [1.536, -7.967, 9.798], [4.617, -11.557, 10.328], [1.564, -6.167, 10.383], [3.05, -3.582, 10.397], [-0.011, -3.559, 10.439], [4.622, -6.186, 10.438], [0.011, -8.897, 10.445], [3.049, -8.874, 10.473], [4.607, -11.569, 12.146], [2.542, -3.558, 12.78], [2.054, -6.266, 12.791], [0.523, -1.842, 12.896], [4.066, -8.0, 12.938], [1.527, -8.918, 12.979], [-0.042, -4.453, 12.987], [4.643, -5.383, 13.007], [-0.303, -7.153, 13.133], [3.361, -10.686, 13.155], [2.295, -4.921, 15.125], [0.3, -3.114, 15.171], [4.29, -6.726, 15.188], [1.197, -10.253, 15.19], [1.856, -7.579, 15.199], [-0.314, -5.795, 15.23], [-0.785, -8.483, 15.238], [3.368, -12.037, 15.239], [3.838, -9.35, 15.25], [2.293, -11.137, 17.416], [5.371, -7.586, 17.413], [0.756, -6.697, 17.418], [4.844, -10.309, 17.43], [0.248, -9.427, 17.427], [3.293, -5.861, 17.388], [2.801, -8.405, 17.433], [4.363, -12.854, 17.429], [1.293, -3.98, 17.386], [4.041, -7.991, 19.608], [-0.573, -7.112, 19.624], [2.504, -3.566, 19.634], [-0.007, -4.486, 19.603], [1.526, -8.918, 19.648], [4.596, -5.358, 19.601], [3.624, -10.726, 19.621], [0.55, -1.853, 19.612], [2.084, -6.282, 19.639]]}, "structure_relaxed_in_r2scan": {"lattice_angstrom": [[-1.538, -7.991, 0.0], [6.152, -5.327, 0.0], [-2.314, 0.395, 36.431]], "species": ["Si", "Si", "Si", "Si", "Si", "Nb", "Nb", "Si", "Nb", "Nb", "Si", "Si", "Si", "Si", "Si", "Si", "Nb", "Nb", "C", "C", "C", "C", "C", "C", "C", "Si", "Si", "Si", "Si", "Si", "Si", "Si", "C", "C", "C", "C", "C", "C", "C", "Si", "Si", "Si", "Si", "Si", "Si", "Si", "C", "C", "C", "C", "C", "C", "C", "Si", "Si", "Si", "Si", "Si", "Si", "Si", "C", "C", "C", "C", "C", "C", "C", "Si", "Si", "Si", "Si", "Si", "Si", "Si", "C", "C", "C", "C", "C", "C", "C", "Si", "Si", "Si", "Si", "Si", "Si", "Si", "C", "C", "C", "C", "C", "C", "C", "Si", "Si", "Si", "Si", "Si", "Si", "Si", "C", "C", "C", "C", "C", "C", "C", "Si", "Si", "Si", "Si", "Si", "Si", "Si", "C", "C", "C", "C", "C", "C", "C", "Si", "Si", "Si", "Si", "Si", "Si", "Si", "C", "C", "C", "C", "C", "C", "C", "Si", "Si", "Si", "Si", "Si", "Si", "Si", "C", "Si", "Si", "Si", "Si", "Nb", "Nb", "Nb", "Si", "Si", "Nb", "Si", "Si", "Si", "Si", "Si", "Nb", "Si", "Nb", "Nb", "Nb", "Nb", "Si", "Si", "Si", "Si", "Si", "Si", "Si", "Si", "Si", "Nb", "Nb", "Nb", "Si", "Si", "Si"], "cartesian_positions_angstrom": [[0.439, -1.802, -14.671], [2.628, -3.536, -14.672], [-0.463, -7.069, -14.594], [1.999, -6.256, -14.579], [3.547, -10.708, -14.567], [-0.008, -4.426, -14.615], [1.538, -8.899, -14.605], [4.127, -7.939, -14.554], [4.611, -5.331, -14.543], [1.538, -2.666, -12.573], [5.062, -8.679, -12.354], [3.306, -4.551, -12.369], [2.609, -9.995, -12.344], [0.625, -7.989, -12.367], [5.924, -6.12, -12.36], [0.908, -5.292, -12.361], [4.64, -11.497, -12.254], [3.055, -7.15, -12.194], [0.013, -5.336, -10.441], [6.118, -5.318, -10.429], [3.135, -5.338, -10.433], [1.526, -7.958, -10.428], [3.11, -10.64, -10.409], [4.568, -8.015, -10.403], [1.545, -2.664, -10.3], [0.014, -3.543, -9.79], [-0.003, -8.897, -9.794], [3.073, -3.541, -9.783], [1.542, -6.201, -9.772], [4.626, -6.219, -9.757], [3.065, -8.888, -9.755], [4.616, -11.542, -9.7], [1.546, -6.206, -7.884], [-0.002, -8.861, -7.885], [-0.018, -3.559, -7.882], [3.092, -3.564, -7.88], [4.62, -6.226, -7.873], [3.059, -8.881, -7.87], [4.619, -11.544, -7.848], [1.537, -4.432, -7.252], [0.006, -1.78, -7.249], [1.528, -9.772, -7.249], [3.076, -7.104, -7.243], [0.012, -7.105, -7.234], [4.607, -9.759, -7.233], [4.612, -4.45, -7.232], [1.537, -4.438, -5.355], [0.002, -1.777, -5.353], [4.616, -4.443, -5.345], [1.534, -9.77, -5.353], [0.004, -7.1, -5.346], [4.61, -9.766, -5.345], [3.075, -7.103, -5.351], [3.075, -3.552, -4.723], [0.0, -8.88, -4.723], [4.614, -11.542, -4.72], [3.072, -8.88, -4.722], [1.539, -6.212, -4.722], [0.0, -3.551, -4.723], [4.615, -6.218, -4.722], [3.076, -3.552, -2.836], [0.0, -8.879, -2.836], [4.614, -11.543, -2.836], [3.076, -8.879, -2.836], [1.538, -6.215, -2.836], [0.0, -3.552, -2.836], [4.614, -6.215, -2.836], [3.076, -10.655, -2.205], [1.538, -7.991, -2.205], [0.0, -5.327, -2.205], [4.614, -7.991, -2.205], [3.076, -5.327, -2.205], [1.538, -2.664, -2.205], [0.0, 0.0, -2.205], [3.076, -10.655, -0.312], [1.538, -7.991, -0.312], [0.0, -5.327, -0.312], [4.614, -7.991, -0.312], [3.076, -5.327, -0.312], [1.538, -2.664, -0.312], [0.0, 0.0, -0.312], [3.076, -3.552, 0.312], [0.0, -8.879, 0.312], [4.614, -11.543, 0.312], [3.076, -8.879, 0.312], [1.538, -6.215, 0.312], [0.0, -3.552, 0.312], [4.614, -6.215, 0.312], [3.076, -3.552, 2.199], [0.0, -8.879, 2.199], [4.614, -11.543, 2.199], [3.076, -8.879, 2.199], [1.538, -6.215, 2.199], [0.0, -3.552, 2.199], [4.614, -6.215, 2.199], [1.538, -4.44, 2.83], [0.0, -1.776, 2.83], [4.614, -4.44, 2.83], [1.538, -9.767, 2.83], [0.0, -7.103, 2.83], [4.614, -9.767, 2.83], [3.076, -7.103, 2.83], [1.536, -4.436, 4.724], [0.003, -1.774, 4.721], [4.613, -4.438, 4.723], [1.541, -9.763, 4.721], [-0.003, -7.1, 4.722], [4.611, -9.763, 4.726], [3.077, -7.102, 4.722], [3.075, -3.546, 5.346], [0.004, -8.876, 5.346], [4.61, -11.538, 5.354], [3.075, -8.874, 5.358], [1.537, -6.216, 5.345], [-0.004, -3.547, 5.354], [4.616, -6.216, 5.347], [3.072, -3.54, 7.23], [1.538, -6.213, 7.227], [4.618, -6.213, 7.229], [0.008, -8.876, 7.23], [-0.008, -3.541, 7.243], [4.609, -11.534, 7.245], [3.073, -8.871, 7.257], [3.08, -5.32, 7.842], [0.007, -5.318, 7.862], [0.01, -0.005, 7.86], [1.53, -2.656, 7.871], [3.064, -10.646, 7.884], [1.534, -7.984, 7.881], [4.607, -7.977, 7.898], [3.085, -5.32, 9.707], [0.005, -5.33, 9.756], [-1.512, -7.999, 9.734], [1.516, -2.661, 9.759], [3.056, -10.656, 9.8], [4.599, -7.966, 9.806], [1.538, -7.977, 9.816], [4.614, -11.564, 10.333], [1.576, -6.171, 10.38], [3.032, -3.583, 10.381], [-0.023, -3.547, 10.45], [4.63, -6.164, 10.457], [-0.007, -8.894, 10.438], [3.075, -8.878, 10.468], [4.582, -11.613, 12.163], [2.504, -3.584, 12.75], [2.116, -6.293, 12.774], [0.501, -1.86, 12.873], [4.079, -8.025, 12.903], [1.529, -8.928, 13.026], [-0.085, -4.49, 12.976], [4.693, -5.394, 13.03], [-0.296, -7.187, 13.108], [3.338, -10.697, 13.137], [2.3, -4.932, 15.107], [0.302, -3.144, 15.143], [4.286, -6.73, 15.176], [1.192, -10.278, 15.181], [1.865, -7.581, 15.167], [-0.315, -5.815, 15.22], [-0.793, -8.505, 15.232], [3.37, -12.045, 15.23], [3.844, -9.367, 15.239], [2.297, -11.14, 17.411], [5.376, -7.6, 17.387], [0.759, -6.722, 17.404], [4.863, -10.332, 17.407], [0.259, -9.437, 17.404], [3.312, -5.866, 17.367], [2.801, -8.423, 17.407], [4.355, -12.859, 17.41], [1.279, -4.004, 17.363], [4.047, -8.0, 19.602], [-0.568, -7.116, 19.629], [2.515, -3.581, 19.638], [-0.011, -4.502, 19.603], [1.53, -8.932, 19.629], [4.607, -5.371, 19.603], [3.629, -10.744, 19.626], [0.546, -1.87, 19.605], [2.076, -6.295, 19.639]]}}, {"contact_face": "(0001)", "contact_strains_percent": [-2.0, -2.0], "area_angstrom2": 57.4, "formula": "C64Nb21Si105", "electron_barrier_eV": 1.66, "hole_barrier_eV": 1.47, "interface_energy_J_per_m2": 2.57, "rough_electron_barrier_at_the_opposite_face_eV": 1.14, "k_mesh": [4, 4, 1], "largest_force_eV_per_angstrom": 0.077, "relaxation_settled": true, "thickest_mixed_layer_angstrom": 0.0, "contact_atoms": 63, "contact_atoms_over_3.6_angstrom_from_the_semiconductors": 43, "structure_from_the_learned_potential": {"lattice_angstrom": [[-1.538, 7.991, 0.0], [-6.152, -5.327, 0.0], [2.346, 3.13, 38.631]], "species": ["Si", "Si", "Si", "Si", "Si", "Nb", "Si", "Nb", "Nb", "Nb", "Si", "Si", "Si", "Si", "Si", "Si", "Nb", "Nb", "C", "C", "C", "C", "C", "C", "C", "Si", "Si", "Si", "Si", "Si", "Si", "Si", "C", "C", "C", "C", "C", "C", "C", "Si", "Si", "Si", "Si", "Si", "Si", "Si", "C", "C", "C", "C", "C", "C", "C", "Si", "Si", "Si", "Si", "Si", "Si", "Si", "C", "C", "C", "C", "C", "C", "C", "Si", "Si", "Si", "Si", "Si", "Si", "Si", "C", "C", "C", "C", "C", "C", "C", "Si", "Si", "Si", "Si", "Si", "Si", "Si", "C", "C", "C", "C", "C", "C", "C", "Si", "Si", "Si", "Si", "Si", "Si", "Si", "C", "C", "C", "C", "C", "C", "C", "Si", "Si", "Si", "Si", "Si", "Si", "Si", "C", "C", "C", "C", "C", "C", "C", "Si", "Si", "Si", "Si", "Si", "Si", "Si", "C", "C", "C", "C", "C", "C", "C", "Si", "Si", "Si", "Si", "Si", "Si", "Si", "C", "Si", "Si", "Si", "Si", "Nb", "Nb", "Nb", "Si", "Si", "Nb", "Si", "Si", "Si", "Si", "Si", "Si", "Nb", "Nb", "Si", "Si", "Si", "Nb", "Nb", "Nb", "Si", "Si", "Si", "Nb", "Nb", "Nb", "Si", "Si", "Si", "Si", "Si", "Si", "Si", "Si", "Si", "Nb", "Nb", "Nb", "Si", "Si", "Si"], "cartesian_positions_angstrom": [[-4.418, 0.402, -14.662], [-1.729, -0.398, -14.659], [-6.373, -1.291, -14.604], [-5.922, -4.029, -14.591], [-2.84, 4.825, -14.548], [-2.325, 2.225, -14.59], [-4.863, 3.17, -14.526], [-3.83, -2.228, -14.583], [-6.916, 1.338, -14.522], [-3.075, 0.005, -12.55], [-3.805, 2.556, -12.346], [-5.06, -1.861, -12.348], [-3.865, 5.472, -12.334], [-1.111, 1.853, -12.34], [-2.086, 7.386, -12.337], [-5.586, 0.584, -12.322], [-1.546, 4.391, -12.298], [-6.146, 3.6, -12.226], [-1.517, 2.648, -10.453], [-4.654, -2.665, -10.438], [-6.173, 0.036, -10.43], [-7.648, 2.613, -10.427], [-3.089, 5.295, -10.418], [-4.613, 2.714, -10.413], [-3.073, -0.004, -10.3], [-3.073, 1.764, -9.794], [-4.606, -0.878, -9.787], [-1.549, -0.897, -9.777], [-6.16, -3.568, -9.771], [-4.621, 4.458, -9.76], [-6.134, 1.772, -9.752], [-1.541, 4.431, -9.724], [-3.078, 1.793, -7.885], [-4.63, -0.898, -7.884], [-6.158, -3.566, -7.885], [-1.522, -0.899, -7.878], [-4.624, 4.45, -7.873], [-6.14, 1.774, -7.87], [-1.537, 4.433, -7.861], [-1.545, 0.882, -7.249], [-4.606, 0.883, -7.246], [-3.079, -1.769, -7.244], [-6.153, 3.55, -7.239], [-6.147, -1.789, -7.238], [-3.087, 3.551, -7.237], [-1.532, 6.218, -7.235], [-1.539, 0.887, -5.355], [-3.078, 3.554, -5.348], [-6.152, -1.781, -5.349], [-1.534, 6.214, -5.347], [-3.076, -1.774, -5.352], [-4.611, 0.886, -5.353], [-6.152, 3.551, -5.35], [-6.154, -3.555, -4.722], [-1.538, 4.438, -4.721], [-4.614, -0.889, -4.723], [-6.148, 1.774, -4.722], [-1.538, -0.888, -4.723], [-3.075, 1.775, -4.723], [-4.615, 4.442, -4.722], [-6.152, -3.552, -2.836], [-1.538, 4.44, -2.836], [-4.614, -0.888, -2.836], [-6.152, 1.776, -2.836], [-1.538, -0.888, -2.836], [-3.076, 1.776, -2.836], [-4.614, 4.44, -2.836], [-4.614, -2.664, -2.205], [-6.152, 0.0, -2.205], [-3.076, 0.0, -2.205], [-4.614, 2.664, -2.205], [0.0, 0.0, -2.205], [-1.538, 2.664, -2.205], [-3.076, 5.327, -2.205], [-4.614, -2.664, -0.312], [-6.152, 0.0, -0.312], [-3.076, 0.0, -0.312], [-4.614, 2.664, -0.312], [0.0, 0.0, -0.312], [-1.538, 2.664, -0.312], [-3.076, 5.327, -0.312], [-6.152, -3.552, 0.312], [-1.538, 4.44, 0.312], [-4.614, -0.888, 0.312], [-6.152, 1.776, 0.312], [-1.538, -0.888, 0.312], [-3.076, 1.776, 0.312], [-4.614, 4.44, 0.312], [-6.152, -3.552, 2.199], [-1.538, 4.44, 2.199], [-4.614, -0.888, 2.199], [-6.152, 1.776, 2.199], [-1.538, -0.888, 2.199], [-3.076, 1.776, 2.199], [-4.614, 4.44, 2.199], [-1.538, 0.888, 2.83], [-3.076, 3.552, 2.83], [-6.152, -1.776, 2.83], [-1.538, 6.215, 2.83], [-3.076, -1.776, 2.83], [-4.614, 0.888, 2.83], [-6.152, 3.552, 2.83], [-1.534, 0.89, 4.725], [-3.077, 3.555, 4.725], [-6.151, -1.778, 4.724], [-1.536, 6.214, 4.724], [-3.074, -1.773, 4.727], [-4.615, 0.89, 4.726], [-6.152, 3.553, 4.729], [-6.151, -3.552, 5.358], [-1.535, 4.437, 5.348], [-4.615, -0.888, 5.346], [-6.155, 1.778, 5.353], [-1.532, -0.886, 5.35], [-3.074, 1.778, 5.342], [-4.615, 4.444, 5.354], [-4.618, -0.886, 7.232], [-1.528, -0.887, 7.237], [-3.073, 1.778, 7.227], [-1.53, 4.432, 7.236], [-6.158, 1.781, 7.243], [-4.615, 4.448, 7.248], [-6.154, -3.549, 7.255], [-3.073, -0.003, 7.846], [-4.612, 2.659, 7.854], [-3.057, 5.328, 7.868], [-6.152, 0.006, 7.874], [-4.623, -2.653, 7.883], [-1.543, 2.662, 7.881], [-1.541, 7.998, 7.903], [-3.076, -0.009, 9.717], [-4.606, 2.665, 9.735], [-3.046, 5.315, 9.751], [-6.152, 0.018, 9.768], [-4.622, -2.644, 9.797], [-0.013, 0.013, 9.818], [-1.558, 2.655, 9.801], [-4.598, 4.447, 10.323], [-3.105, 1.732, 10.385], [-4.601, -0.847, 10.4], [-6.147, 1.794, 10.439], [-1.556, -0.908, 10.44], [-1.515, 4.442, 10.442], [-6.166, -3.528, 10.477], [-4.589, 4.465, 12.135], [-4.866, -0.424, 12.789], [-2.772, 1.355, 12.799], [-1.207, 5.803, 12.903], [-0.27, 0.483, 12.949], [-0.735, 3.135, 12.98], [-5.381, 2.268, 12.986], [-2.24, -1.335, 13.014], [-3.183, 3.858, 13.132], [-4.432, -2.907, 13.158], [-3.813, 0.471, 15.136], [-6.441, 1.379, 15.175], [-5.826, -1.326, 15.195], [-1.18, -0.436, 15.199], [-1.802, 2.265, 15.199], [-4.304, 3.103, 15.232], [-3.323, -2.163, 15.24], [-2.268, 4.915, 15.242], [-5.359, -3.976, 15.252], [-6.67, 2.64, 17.428], [-2.062, 3.528, 17.422], [-3.603, -0.883, 17.408], [-4.579, 4.465, 17.428], [-6.117, 0.027, 17.412], [-1.505, 0.913, 17.418], [-2.486, 6.288, 17.429], [-4.015, 1.824, 17.407], [-5.558, -2.585, 17.426], [-2.274, -1.305, 19.628], [-5.346, 2.242, 19.628], [-0.734, 3.132, 19.63], [-3.285, 3.96, 19.631], [-4.824, -0.479, 19.621], [-0.209, 0.411, 19.624], [-4.334, -3.023, 19.63], [-1.259, 5.853, 19.623], [-2.797, 1.417, 19.624], [-3.351, -2.181, 21.852], [-6.435, 1.368, 21.823], [-1.816, 2.251, 21.824], [-5.338, -3.98, 21.832], [-2.283, 4.915, 21.834], [-3.812, 0.468, 21.823], [-4.269, 3.118, 21.853], [-5.802, -1.318, 21.825], [-1.185, -0.432, 21.829]]}, "structure_relaxed_in_r2scan": {"lattice_angstrom": [[-1.538, 7.991, 0.0], [-6.152, -5.327, 0.0], [2.356, 3.128, 38.643]], "species": ["Si", "Si", "Si", "Si", "Si", "Nb", "Si", "Nb", "Nb", "Nb", "Si", "Si", "Si", "Si", "Si", "Si", "Nb", "Nb", "C", "C", "C", "C", "C", "C", "C", "Si", "Si", "Si", "Si", "Si", "Si", "Si", "C", "C", "C", "C", "C", "C", "C", "Si", "Si", "Si", "Si", "Si", "Si", "Si", "C", "C", "C", "C", "C", "C", "C", "Si", "Si", "Si", "Si", "Si", "Si", "Si", "C", "C", "C", "C", "C", "C", "C", "Si", "Si", "Si", "Si", "Si", "Si", "Si", "C", "C", "C", "C", "C", "C", "C", "Si", "Si", "Si", "Si", "Si", "Si", "Si", "C", "C", "C", "C", "C", "C", "C", "Si", "Si", "Si", "Si", "Si", "Si", "Si", "C", "C", "C", "C", "C", "C", "C", "Si", "Si", "Si", "Si", "Si", "Si", "Si", "C", "C", "C", "C", "C", "C", "C", "Si", "Si", "Si", "Si", "Si", "Si", "Si", "C", "C", "C", "C", "C", "C", "C", "Si", "Si", "Si", "Si", "Si", "Si", "Si", "C", "Si", "Si", "Si", "Si", "Nb", "Nb", "Nb", "Si", "Si", "Nb", "Si", "Si", "Si", "Si", "Si", "Si", "Nb", "Nb", "Si", "Si", "Si", "Nb", "Nb", "Nb", "Si", "Si", "Si", "Nb", "Nb", "Nb", "Si", "Si", "Si", "Si", "Si", "Si", "Si", "Si", "Si", "Nb", "Nb", "Nb", "Si", "Si", "Si"], "cartesian_positions_angstrom": [[-4.4, 0.398, -14.679], [-1.757, -0.386, -14.68], [-6.387, -1.292, -14.6], [-5.92, -4.025, -14.583], [-2.835, 4.83, -14.552], [-2.332, 2.225, -14.632], [-4.869, 3.166, -14.546], [-3.826, -2.215, -14.62], [-6.922, 1.336, -14.501], [-3.078, -0.002, -12.564], [-3.782, 2.594, -12.354], [-5.092, -1.874, -12.376], [-3.912, 5.398, -12.346], [-1.115, 1.862, -12.365], [-2.101, 7.414, -12.338], [-5.58, 0.583, -12.327], [-1.546, 4.374, -12.255], [-6.14, 3.619, -12.197], [-1.527, 2.652, -10.44], [-4.649, -2.667, -10.421], [-6.175, 0.026, -10.428], [-7.653, 2.616, -10.43], [-3.067, 5.288, -10.418], [-4.623, 2.713, -10.406], [-3.073, -0.009, -10.288], [-3.081, 1.755, -9.792], [-4.601, -0.88, -9.79], [-1.552, -0.895, -9.783], [-6.164, -3.562, -9.771], [-4.613, 4.453, -9.762], [-6.145, 1.767, -9.756], [-1.54, 4.431, -9.7], [-3.081, 1.795, -7.882], [-4.631, -0.896, -7.88], [-6.156, -3.566, -7.882], [-1.52, -0.899, -7.878], [-4.619, 4.454, -7.872], [-6.141, 1.776, -7.871], [-1.533, 4.435, -7.848], [-1.547, 0.883, -7.253], [-4.609, 0.884, -7.248], [-3.077, -1.766, -7.249], [-6.15, 3.552, -7.244], [-6.144, -1.787, -7.234], [-3.087, 3.552, -7.234], [-1.531, 6.222, -7.232], [-1.54, 0.888, -5.354], [-3.078, 3.556, -5.345], [-6.153, -1.781, -5.345], [-1.534, 6.215, -5.344], [-3.076, -1.772, -5.352], [-4.612, 0.886, -5.352], [-6.152, 3.552, -5.35], [-6.154, -3.555, -4.722], [-1.538, 4.438, -4.72], [-4.613, -0.888, -4.723], [-6.148, 1.775, -4.722], [-1.538, -0.887, -4.724], [-3.077, 1.776, -4.724], [-4.615, 4.443, -4.723], [-6.152, -3.552, -2.836], [-1.538, 4.44, -2.836], [-4.614, -0.888, -2.836], [-6.152, 1.776, -2.836], [-1.538, -0.888, -2.836], [-3.076, 1.776, -2.836], [-4.614, 4.44, -2.836], [-4.614, -2.664, -2.205], [-6.152, 0.0, -2.205], [-3.076, 0.0, -2.205], [-4.614, 2.664, -2.205], [0.0, 0.0, -2.205], [-1.538, 2.664, -2.205], [-3.076, 5.327, -2.205], [-4.614, -2.664, -0.312], [-6.152, 0.0, -0.312], [-3.076, 0.0, -0.312], [-4.614, 2.664, -0.312], [0.0, 0.0, -0.312], [-1.538, 2.664, -0.312], [-3.076, 5.327, -0.312], [-6.152, -3.552, 0.312], [-1.538, 4.44, 0.312], [-4.614, -0.888, 0.312], [-6.152, 1.776, 0.312], [-1.538, -0.888, 0.312], [-3.076, 1.776, 0.312], [-4.614, 4.44, 0.312], [-6.152, -3.552, 2.199], [-1.538, 4.44, 2.199], [-4.614, -0.888, 2.199], [-6.152, 1.776, 2.199], [-1.538, -0.888, 2.199], [-3.076, 1.776, 2.199], [-4.614, 4.44, 2.199], [-1.538, 0.888, 2.83], [-3.076, 3.552, 2.83], [-6.152, -1.776, 2.83], [-1.538, 6.215, 2.83], [-3.076, -1.776, 2.83], [-4.614, 0.888, 2.83], [-6.152, 3.552, 2.83], [-1.538, 0.889, 4.722], [-3.079, 3.554, 4.722], [-6.153, -1.779, 4.72], [-1.539, 6.213, 4.721], [-3.077, -1.774, 4.722], [-4.617, 0.891, 4.725], [-6.156, 3.553, 4.726], [-6.156, -3.551, 5.358], [-1.537, 4.435, 5.347], [-4.618, -0.888, 5.346], [-6.158, 1.777, 5.353], [-1.536, -0.887, 5.347], [-3.074, 1.78, 5.346], [-4.619, 4.442, 5.352], [-4.623, -0.885, 7.228], [-1.536, -0.888, 7.228], [-3.074, 1.78, 7.23], [-1.535, 4.433, 7.232], [-6.165, 1.78, 7.24], [-4.622, 4.443, 7.24], [-6.159, -3.55, 7.257], [-3.078, -0.003, 7.844], [-4.619, 2.656, 7.855], [-3.065, 5.327, 7.857], [-6.159, 0.006, 7.873], [-4.625, -2.654, 7.878], [-1.542, 2.667, 7.888], [-1.551, 7.993, 7.899], [-3.078, -0.006, 9.708], [-4.614, 2.662, 9.742], [-3.056, 5.318, 9.727], [-6.161, 0.016, 9.762], [-4.621, -2.646, 9.787], [-0.028, 0.002, 9.81], [-1.549, 2.661, 9.84], [-4.594, 4.449, 10.314], [-3.108, 1.726, 10.386], [-4.603, -0.842, 10.384], [-6.167, 1.794, 10.448], [-1.576, -0.92, 10.461], [-1.534, 4.468, 10.439], [-6.141, -3.552, 10.469], [-4.563, 4.486, 12.128], [-4.887, -0.406, 12.762], [-2.723, 1.32, 12.782], [-1.202, 5.777, 12.861], [-0.247, 0.479, 12.937], [-0.73, 3.115, 13.028], [-5.35, 2.292, 12.985], [-2.222, -1.368, 13.034], [-3.167, 3.841, 13.102], [-4.417, -2.899, 13.139], [-3.802, 0.463, 15.116], [-6.416, 1.375, 15.162], [-5.794, -1.315, 15.182], [-1.178, -0.445, 15.191], [-1.801, 2.251, 15.183], [-4.27, 3.114, 15.216], [-3.327, -2.176, 15.229], [-2.248, 4.925, 15.213], [-5.342, -3.983, 15.236], [-6.653, 2.632, 17.406], [-2.039, 3.531, 17.393], [-3.578, -0.892, 17.384], [-4.569, 4.459, 17.429], [-6.102, 0.027, 17.408], [-1.491, 0.914, 17.406], [-2.483, 6.287, 17.405], [-4.017, 1.827, 17.38], [-5.558, -2.588, 17.398], [-2.262, -1.308, 19.628], [-5.334, 2.243, 19.627], [-0.724, 3.131, 19.626], [-3.28, 3.958, 19.635], [-4.813, -0.482, 19.623], [-0.205, 0.408, 19.627], [-4.314, -3.024, 19.637], [-1.238, 5.856, 19.626], [-2.784, 1.416, 19.624], [-3.334, -2.183, 21.871], [-6.418, 1.374, 21.826], [-1.812, 2.26, 21.828], [-5.33, -3.979, 21.833], [-2.269, 4.915, 21.83], [-3.797, 0.466, 21.821], [-4.261, 3.122, 21.864], [-5.784, -1.325, 21.824], [-1.182, -0.441, 21.833]]}}], "run_times": ["structure search with the learned potential PET-MAD, 3 runs (181 to 233 atoms): 746 to 1,052 s each on 16 vCPUs (AMD EPYC, Intel Xeon).", "r²SCAN relaxation in our DFT code, 2 runs (181 to 190 atoms): 167 to 170 s each on 16 vCPUs (AMD EPYC).", "r²SCAN single point in our DFT code (181 atoms): 316 s on 16 vCPUs (AMD EPYC).", "r²SCAN single point in our DFT code (190 atoms): 152 s on 16 vCPUs (AMD EPYC)."]}